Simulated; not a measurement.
{"formula": "Ca2WO5", "space_group": "C2", "property": "Seebeck coefficient against doping and temperature", "of": {"carriers": "electrons"}, "method": {"name": "Boltzmann equation at a constant relaxation time, on HSE06's bands with spin–orbit coupling, as our own script fitted them to its levels and r²SCAN's", "program": "The DFT code and BoltzTraP2 26.3.1", "known_error": "In our only tests with gaps over 1 eV in r²SCAN, on three oxides and TiCoSb, whose gaps reach 2.2 eV, it fell short of all 14 measured coefficients, typically by a third."}, "notes": ["BoltzTraP2 interpolated the bands from 269 k-points that symmetry leaves distinct, and misses further points near the edges by about 1 meV.", "Each mass is that of one parabolic band with as many electrons and the same conductivity or Seebeck coefficient.", "The values without an axis are for grains of all orientations side by side. In so low a symmetry the axes are the conductivity's principal ones, which are found anew at each doping and temperature.", "While one sign of carrier conducts, the coefficient depends on how the relaxation time changes with energy, and not on its length. The second set of values has scattering in proportion to the density of states, which in doped crystals missed measurements by more, nearly always falling short, and sometimes had the wrong sign.", "Doping only moves the Fermi level in the static crystal's bands, which is crude at 10²¹ per cm³. Phonon drag and polarons are left out, and whether the crystal can be so doped or so heated isn't calculated.", "The remaining notes are on the crystal's structure and ground state.", "In a wide-gap oxide of Ti, V, Nb, Ta, Mo or W, the gap in r²SCAN is typically 0 to 15% below the measured edge of absorption, by our tests."], "caution": "Some of these results are doubtful; see the notes after them.", "structure": {"cell": {"a": 10.57, "b": 4.236, "c": 6.498, "beta": 124.25}, "sites": [["Ca", "4c", 0.1922, 0, 0.7394], ["W", "2a", 0, 0.0603, 0], ["O", "2a", 0, 0.4826, 0], ["O", "4c", 0.0452, 0.9809, 0.3191], ["O", "4c", 0.2107, -0.0008, 0.125]], "relaxed_in": "r²SCAN", "starting_structure": "a calculated one from the Alexandria database"}, "values": {"net_doping_per_cm3": [1e+18, 1e+19, 1e+20, 1e+21], "seebeck_coefficient_microvolt_per_K": {"300 K": [-643, -446, -256, -102], "600 K": [-738, -539, -342, -154], "900 K": [-781, -582, -384, -190]}, "seebeck_coefficient_with_scattering_by_density_of_states_microvolt_per_K": {"300 K": [-556, -359, -174, -52], "600 K": [-667, -469, -274, -101], "900 K": [-725, -527, -330, -142]}, "seebeck_coefficient_by_axis_microvolt_per_K": {"best conducting": {"300 K": [-660, -463, -272, -112], "600 K": [-751, -552, -355, -164], "900 K": [-788, -590, -392, -195]}, "second": {"300 K": [-632, -434, -246, -90], "600 K": [-720, -522, -324, -134], "900 K": [-761, -563, -365, -169]}, "third": {"300 K": [-582, -385, -191, -22], "600 K": [-678, -479, -284, -115], "900 K": [-774, -577, -381, -214]}}, "conductivity_over_relaxation_time_1e18_per_ohm_m_s": {"300 K": [0.009, 0.09, 0.87, 7.1], "600 K": [0.0066, 0.066, 0.65, 5.6], "900 K": [0.0049, 0.048, 0.48, 4.3]}, "conductivity_over_relaxation_time_by_axis_1e18_per_ohm_m_s": {"best conducting": {"300 K": [0.016, 0.16, 1.5, 14], "600 K": [0.013, 0.13, 1.3, 12], "900 K": [0.01, 0.1, 1.0, 9.1]}, "second": {"300 K": [0.0085, 0.085, 0.8, 6.0], "600 K": [0.0055, 0.055, 0.54, 4.4], "900 K": [0.0037, 0.037, 0.37, 3.1]}, "third": {"300 K": [0.0029, 0.029, 0.25, 0.96], "600 K": [0.0012, 0.012, 0.12, 0.7], "900 K": [0.00077, 0.0076, 0.074, 0.59]}}, "fermi_level_above_the_conduction_band_bottom_eV": {"300 K": [-0.13, -0.06, 0.0, 0.09], "600 K": [-0.32, -0.2, -0.08, 0.06], "900 K": [-0.54, -0.37, -0.19, 0.01]}, "conductivity_mass_in_electron_masses": {"300 K": [3.1, 3.1, 3.2, 4.0], "600 K": [4.3, 4.3, 4.4, 5.0], "900 K": [5.8, 5.8, 5.9, 6.6]}, "seebeck_mass_in_electron_masses": {"300 K": [3.2, 3.2, 3.3, 3.7], "600 K": [3.3, 3.3, 3.3, 3.2], "900 K": [3.1, 3.1, 3.1, 2.9]}, "highest_power_factor_over_relaxation_time_1e10_W_per_m_K2_s": {"300 K": 8.0, "600 K": 14, "900 K": 15}, "doping_at_that_power_factor_per_cm3": {"300 K": 5e+20, "600 K": 7e+20, "900 K": 1e+21}, "seebeck_coefficient_at_that_power_factor_microvolt_per_K": {"300 K": -141, "600 K": -179, "900 K": -190}, "gap_of_these_bands_eV": 4.97}, "ground_state": {"method": "r²SCAN", "program": "dft", "energy_above_hull_meV_per_atom": 71, "magnetic_order": "none"}, "notes_on_the_results": {"notes": ["The bands are r²SCAN's, corrected by a fit to HSE06's own levels at 63 k-points. Near the edges the fit misses a point that is left out of it by about 2 meV, on average.", "The bands have a gap of 4.97 eV, against a gap of 3.86 eV in r²SCAN with spin–orbit coupling.", "Within 0.3 eV of their bottom, the conduction bands have minima at a point near k = (0.2, 0, 0.36) (2 valleys, in one spin–orbit branch) and at the zone-boundary point k = (0, 0, 0.5) (one valley, in one spin–orbit branch, 0.03 eV higher). Here k is in the reciprocal axes of the conventional cell. Valleys with a barrier of under 15 meV between them count as one. Where the coupling parts the spins, a valley that is named for a point may lie beside it.", "The highest power factor is sought among the dopings of 10¹⁷ to 10²¹ per cm³ that give the coefficient the carriers' own sign, and leave the Fermi level within 0.5 eV of the gap. At 900 K it is still rising at one of those limits.", "The remaining notes are on the crystal's structure and ground state.", "Another structure of this formula, one from the Materials Project in space group P2_1/c, lies 29 meV per atom below the crystal."]}, "run_times": {"this_property": ["r²SCAN+SOC single point with band energies, 4 runs (8 atoms, 72 k-points): from 10 s (bands at 20 k-points) to 47 s (bands at 195 k-points) on 16 vCPUs (AMD EPYC), summing to 94 s.", "Gaussian-process model of a hybrid's correction to the bands, 3 runs: 2 to 4 s each on 4 vCPUs (AMD EPYC), summing to 8 s.", "HSE06+SOC single point with band energies, 2 runs (8 atoms, 45 k-points, light settings): 58 s (bands at 20 k-points) and 69 s (bands at 28 k-points) on 16 vCPUs (AMD EPYC).", "BoltzTraP2, band interpolation and Boltzmann transport (8 atoms, 18 bands, 269 irreducible k-points): 9 s on 4 vCPUs (AMD EPYC).", "BoltzTraP2, band interpolation and search for valleys (8 atoms, 18 bands, 269 irreducible k-points): 4 s on 4 vCPUs (AMD EPYC).", "Together these used 60 vCPU-minutes."]}}